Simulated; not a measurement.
{"film": "amorphous In–Ga–Zn oxide (In:Ga:Zn = 1:1:4)", "defect": "an oxygen vacancy", "method": "Plane-wave PAW DFT in VASP 6.6.1, with the potentials In_d, Ga_d_GW, Zn, O and H, at 450 eV, in a periodic amorphous cell of about 72 metal atoms, made self-consistent at the one k-point (¼, ¼, ¼). Each run begins with a rough one in PBEsol, which in a charged cell gives a BRMIX warning, as it starts from neutral atoms. Every run is a single point at a structure that r²SCAN relaxed in our DFT code, in a cell that a learned potential had quenched. A defect's structure is a minimum from a search about one site. It needn't be the lowest there, nor its charge the stable one. The cell has one defect for about 100 O, and a uniform background cancels any charge. Its O are matched to the perfect film's by the least movement, which also names any vacant site, and a distance from the defect is from the nearest of that site and its H. r²SCAN and LAK are meta-GGAs, and HSE06 is a screened hybrid. A shift is a core electron's binding energy, as XPS sees it, less its element's mean in the perfect cell. An initial-state shift has no hole, and is that of the depth of r²SCAN's 1s level, for the metals too. A shift with the hole comes from the cost in total energy of taking an electron from one atom's O 1s, In 3d, Ga 2p or Zn 2p shell and out of the cell, while the valence electrons relax, without spin, and the atoms and the other core electrons are held. That cost less the 1s level's depth is set against its mean over eight O, or two atoms of that metal, drawn at random from the perfect cell, and the difference is added to the initial-state shift. A defect's cell is aligned with the perfect one on the levels of the half of the atoms that lie furthest from the defect. The atoms described are any hydroxyl's O, the nearest metal to any H on metal and, where electrons are trapped, the nearby metal or pair of metals whose spheres gain most s electrons in r²SCAN. Beside an H, those must also match the metals that hold the electrons in our DFT code. If that leaves no O or no metal, the most changed one is added, which is that within 4 Å whose 1s level the defect moves most, up or down. In, Ga and Zn count as bonded to O within 2.65, 2.35 and 2.5 Å, and to H within 2.45, 2.2 and 2.25, and H to O within 1.3.", "film's_making": "The film is modelled by 6 cubic, periodic and stoichiometric cells of 156 atoms, with no surface and no hydrogen of their own. A learned potential cooled each from a melt, at 10 K/ps from 1,900 to 700 K, at no pressure. 2 more of this film's cells were dropped for beginning to crystallise. r²SCAN relaxed the cells to zero pressure, though a cube keeps a shear stress of about 1 GPa, and aged them: it put a vacancy (neutral, and +2) or a proton at each O, or a hydride beside each metal atom, relaxed, undid that and relaxed again, and kept any form that was over 0.04 eV lower with no O–O or metal–metal bond. A wider search can still find lower ones. A sputtered or ALD film isn't made so, and its structure may differ.", "known_errors": "An initial-state shift can have the wrong sign beside a defect: in our first 450 or so defects, r²SCAN's hole added 0.4 to 1.0 eV at a hydroxyl, and took 0.3 to 1.0 eV from a metal with trapped electrons, 0.2 ± 0.1 from a hydride's metal and 0.1 ± 0.2 from an O beside a vacancy. Beside a charged defect that was alone, with no free carriers, the shifts would be roughly 0.2 eV higher for each positive charge and lower for each negative one, which can be 100% of them, and that isn't added. The few drawn atoms leave the zero of the shifts with a hole unsure by about 0.04 eV, or 8% of a shift of 0.5 eV. In five defects' cells, a cutoff of 600 eV or four k-points moved r²SCAN's shifts by at most 0.01 eV, or 2% of their mean size. Between gases, such shifts were within about 5% of those of PySCF with all electrons, though each metal had only two or three gases. No larger cell was tried, and no second code has repeated a film.", "lab_check": "Against hydroxyls' measured O 1s shifts in eight crystalline hydroxides and oxyhydroxides, r²SCAN's were 14% (0.16 eV) off on average, mostly too small, which passes our bar of 25%. LAK's and HSE06's were 12% off. In amorphous InGaZnO₄, ZnGa₂O₄ and ZnAl₂O₄, seven separations of O 1s from a metal's line, less the same in that metal's own oxide, were 92% (0.23 eV) off in r²SCAN, which misses that bar, though the sources themselves scatter by 0.1 to 0.3 eV. The shifts of metal–metal bonds in GaSe and InSe had the right sign and were 33% too small, but are too few for a test. No shift at a vacancy or a hydride was checked.", "series": "XPS shifts: oxygen vacancies in amorphous In–Ga–Zn oxide (In:Ga:Zn = 1:1:4)", "cell": {"name": "cell 5, site 107", "atoms_with_no_defect": "In12 Ga12 Zn48 O84", "side_Å": 12.55, "film's_density_g/cm³": 5.7}, "charge": "+2", "metals_about_the_vacant_site_in_the_perfect_film": "InGaZn2", "atoms_within_4_Å_of_the_defect_or_described_below,_by_their_numbers_in_this_cell,_xyz_in_Å": "the vacant site: 0.00 0.00 0.00; Zn 68: 2.46 -0.67 -0.22; O 116: 0.89 -2.22 -0.96; In 3: -0.98 -1.71 -1.73; Ga 15: -0.45 2.70 0.07; O 103: -2.05 1.90 0.29; Zn 28: 1.21 0.77 2.46; O 85: 0.06 2.40 -1.67; O 95: -2.66 -0.75 -1.07; O 140: 2.35 -0.61 1.74; O 146: 2.73 1.14 -0.83; O 107: 0.70 2.65 1.55; Ga 13: -3.13 0.50 0.13; O 122: -0.70 -2.41 1.95; O 99: -0.57 -0.54 -3.32; O 111: -0.60 0.88 3.24; In 9: 0.30 -3.57 0.61; O 87: -3.29 -0.23 1.81; Zn 62: -2.59 -2.01 1.92", "atoms": [{"line": "O 1s of atom 107", "is": "the most changed O within 4 Å", "neighbours_(and_how_many_O_each_metal_has)": "Ga at 1.87 Å (4 O), Zn at 2.00 Å (4 O), Zn at 2.07 Å (4 O), Zn at 2.15 Å (4 O)", "from_the_defect_Å": 3.15, "in_the_perfect_film": "Ga at 1.86 Å (4 O), Zn at 1.95 Å (4 O), Zn at 1.95 Å (4 O)", "moved_from_there_Å": 0.49, "initial-state_shift_in_r²SCAN_eV": 0.82, "of_which_the_change_from_the_perfect_film_eV": 0.76, "shift_with_the_hole_eV": {"r²SCAN": 0.69, "LAK": 0.7, "HSE06": 0.74}}, {"line": "In 3d of atom 3", "is": "the most changed metal within 4 Å", "neighbours": "O at 2.02, 2.05, 2.09 and 2.12 Å; nearest metal Zn at 3.06 Å", "from_the_defect_Å": 2.63, "in_the_perfect_film": "O at 2.05, 2.09, 2.14, 2.18 and 2.26 Å; nearest metal Zn at 3.07 Å", "moved_from_there_Å": 0.48, "initial-state_shift_in_r²SCAN_eV": 0.68, "of_which_the_change_from_the_perfect_film_eV": 0.4, "shift_with_the_hole_eV": {"r²SCAN": 0.6, "LAK": 0.58, "HSE06": 0.72}}], "other_atoms_within_4_Å": {"columns": "the atom (and its neighbours), its distance from the defect in Å, its initial-state shift in r²SCAN, and the change in that from the perfect film, in eV", "rows": ["Zn 68 (4 O, was 5 O) 2.56 0.52 0.36", "O 116 (In2Zn2) 2.58 1.32 0.53", "Ga 15 (4 O) 2.73 0.45 0.35", "O 103 (Ga2Zn) 2.81 -0.08 0.10", "Zn 28 (4 O) 2.85 0.35 0.31", "O 85 (InGaZn2) 2.93 0.30 0.00", "O 95 (InGaZn) 2.97 0.25 0.38", "O 140 (Zn4) 2.99 0.46 0.51", "O 146 (InZn2) 3.07 -0.22 -0.09", "Ga 13 (4 O) 3.17 -0.18 0.14", "O 122 (In2Zn, was In2Zn2) 3.18 -0.02 -0.54", "O 99 (In2Zn2) 3.41 0.14 0.12", "O 111 (In2Zn2) 3.41 -0.33 -0.32", "In 9 (4 O) 3.63 0.52 -0.01", "O 87 (InGa2Zn, was InGaZn) 3.76 0.09 0.34", "Zn 62 (4 O) 3.80 -0.07 -0.10"]}, "initial-state_shifts_in_r²SCAN_of_the_cell's_83_O": {"mean_change_from_the_perfect_film_of_the_11_within_4_Å_eV": 0.16, "greatest_eV": {"here": 1.32, "at_the_same_sites_in_the_perfect_film": 0.85}, "number_over_+0.8_eV": {"here": 3, "at_the_same_sites_in_the_perfect_film": 1}}, "rough_addition_to_the_shifts_beside_the_defect_if_it_were_alone,_with_no_background_or_free_carriers,_as_a_point_charge_in_the_film's_calculated_static_permittivity_eV": 0.43, "mean_seconds_for_one_hole_on_16_vCPUs,_with_the_last_two_starting_from_r²SCAN's_orbitals": {"the start in PBEsol": 282, "r²SCAN": 460, "LAK": 464, "HSE06": 2856}, "run_times": ["r²SCAN ground state, with core levels and field gradients, in VASP, 2 runs (155 to 156 atoms): 518 to 602 s each on 16 vCPUs (AMD EPYC).", "single points with a core hole in r²SCAN, then LAK, then HSE06, in VASP, 2 runs (155 atoms): 3,078 to 5,053 s each on 16 vCPUs (AMD EPYC).", "LAK ground state, with core levels and field gradients, in VASP (155 atoms): 909 s on 16 vCPUs (AMD EPYC).", "HSE06 ground state, with core levels and field gradients, in VASP (155 atoms): 3,152 s on 16 vCPUs (AMD EPYC)."]}